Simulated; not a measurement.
{"formula": "Zn(NH3)2Se4", "space_group": "P2_1", "property": "effective masses", "method": {"name": "r²SCAN+rVV10 without spin–orbit coupling or phonons, as the bare bands' conductivity masses, averaged over each edge's carriers at 300 K", "program": "The DFT code and BoltzTraP2 26.3.1", "known_error": "In our tests against HSE06 with spin–orbit coupling, r²SCAN's mean masses were 8% off for the electrons of 12 semiconductors and 13% off for the holes of nine, which were mostly too light."}, "notes": ["A carrier's mass is the harmonic mean over directions.", "The distance to the next band is the least at one k-point, among the states within 0.1 eV of the edge.", "Coordinates of k are in the reciprocal axes of the conventional cell.", "The remaining notes are on the crystal's structure and ground state.", "The gap in r²SCAN+rVV10 is typically 20 to 30% too narrow, by our tests."], "structure": {"cell": {"a": 5.75, "b": 11.36, "c": 6.334, "beta": 113.74}, "sites": [["Zn", "2a", 0.1708, 0, 0.1148], ["N", "2a", 0.1521, 0.1176, 0.8659], ["N", "2a", 0.1884, 0.5072, 0.8945], ["H", "2a", 0.0307, 0.6411, 0.2338], ["H", "2a", 0.1887, 0.5135, 0.7339], ["H", "2a", 0.2284, 0.0868, 0.7556], ["H", "2a", 0.3056, 0.4385, 0.9737], ["H", "2a", 0.2748, 0.5818, 0.9806], ["H", "2a", 0.2472, 0.1932, 0.937], ["Se", "2a", 0.0302, 0.8197, 0.6162], ["Se", "2a", 0.2853, 0.8092, 0.0199], ["Se", "2a", 0.3847, 0.2758, 0.4246], ["Se", "2a", 0.4621, 0.0709, 0.4878]], "relaxed_in": "r²SCAN+rVV10", "starting_structure": "a calculated one from the Materials Project"}, "values": {"electron_mass_mₑ": 0.6, "electron_masses_by_direction_mₑ": {"along b": 0.27, "along a": 0.83, "normal to the ab plane": 45}, "electron_density_of_states_mass_mₑ": 1.7, "effective_density_of_conduction_states_at_300_K_per_cm3": 5.7e+19, "conduction_bottom_at": "zone-boundary point k = (0.5, 0, −0.5)", "distance_to_the_next_conduction_band_eV": 0.17, "hole_mass_mₑ": 1.7, "hole_masses_by_direction_mₑ": {"at 4° from [101]": 0.9, "along b": 2.7, "at 10° from [10−1]": 3.0}, "hole_density_of_states_mass_mₑ": 2.7, "effective_density_of_valence_states_at_300_K_per_cm3": 1.1e+20, "valence_top_at": "near k = (0.27, 0, −0.23)", "distance_to_the_next_valence_band_eV": 0.0}, "ground_state": {"method": "r²SCAN+rVV10", "program": "dft", "energy_above_hull_meV_per_atom": 0, "magnetic_order": "none"}, "run_times": {"this_property": ["r²SCAN+rVV10 single point with band energies, 6 runs (26 atoms, 24 k-points): from 23 s (bands at 52 k-points) to 55 s (bands at 320 k-points) on 16 vCPUs (AMD EPYC), summing to 4.3 min.", "r²SCAN+rVV10 single point with band energies (26 atoms, 24 k-points, bands at 1 k-point): 25 s on 4 vCPUs (AMD EPYC).", "BoltzTraP2, band interpolation and Boltzmann transport (26 atoms, 5 bands, 803 irreducible k-points): 27 s on 4 vCPUs (AMD EPYC).", "Together these used 73 vCPU-minutes."]}}